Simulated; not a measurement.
{"formula": "Cs2MgGeTe4", "space_group": "I-42m", "property": "effective masses", "method": {"name": "r²SCAN+rVV10 without spin–orbit coupling or phonons, as the bare bands' conductivity masses, averaged over each edge's carriers at 300 K", "program": "The DFT code and BoltzTraP2 26.3.1", "known_error": "In our tests against HSE06 with spin–orbit coupling, r²SCAN's mean masses were 8% off for the electrons of 12 semiconductors and 13% off for the holes of nine, which were mostly too light."}, "notes": ["A carrier's mass is the harmonic mean over directions.", "The distance to the next band is the least at one k-point, among the states within 0.1 eV of the edge.", "Spin–orbit coupling on its heavy atoms can change the masses markedly.", "Spin–orbit coupling splits a degenerate valence top, and can make the holes' density-of-states mass lighter.", "Coordinates of k are in the reciprocal axes of the conventional cell.", "The remaining notes are on the crystal's structure and ground state.", "Without spin–orbit coupling, a narrow gap in r²SCAN+rVV10 of a compound of Sb, Te, Hg or Tl can be too wide as well as too narrow.", "With spin–orbit coupling a gap in r²SCAN+rVV10 is usually too narrow, so it needn't be nearer the real one than the gap without."], "values": {"electron_mass_mₑ": 0.51, "electron_masses_by_direction_mₑ": {"in the ab plane": 0.44, "along c": 0.72}, "electron_density_of_states_mass_mₑ": 0.49, "effective_density_of_conduction_states_at_300_K_per_cm3": 8.7e+18, "conduction_bottom_at": "zone-boundary point k = (1, 0, 0)", "distance_to_the_next_conduction_band_eV": 2.29, "hole_mass_mₑ": 0.89, "hole_masses_by_direction_mₑ": {"in the ab plane": 0.83, "along c": 1.0}, "hole_density_of_states_mass_mₑ": 1.7, "effective_density_of_valence_states_at_300_K_per_cm3": 5.4e+19, "valence_top_at": "Γ", "distance_to_the_next_valence_band_eV": 0.0}, "structure": {"cell": {"a": 9.08, "c": 7.295}, "sites": [["Cs", "4c", 0, 0.5, 0], ["Mg", "2a", 0, 0, 0], ["Ge", "2b", 0, 0, 0.5], ["Te", "8i", 0.1576, 0.1576, 0.2725]], "relaxed_in": "r²SCAN+rVV10", "starting_structure": "a calculated one from the Alexandria database"}, "ground_state": {"method": "r²SCAN+rVV10", "program": "dft", "energy_above_hull_meV_per_atom": 4, "magnetic_order": "none"}, "notes_on_the_results": {"notes": ["Two bands meet at the valence top, to within 5 meV."]}, "run_times": {"this_property": ["r²SCAN+rVV10 single point with band energies, 2 runs (8 atoms, 32 k-points): 8 s (bands at 27 k-points) and 36 s (bands at 53 k-points) on 4 vCPUs.", "r²SCAN+rVV10 single point with band energies, 4 runs (8 atoms, 32 k-points): from 11 s (bands at 117 k-points) to 39 s (bands at 320 k-points) on 16 vCPUs (Intel Xeon), summing to 1.8 min.", "BoltzTraP2, band interpolation and Boltzmann transport (8 atoms, 5 bands, 367 irreducible k-points): 10 s on 4 vCPUs (AMD EPYC).", "Together these used 33 vCPU-minutes."]}}